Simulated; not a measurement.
{"formula": "TaMoGaC", "space_group": "P-3m1", "property": "relaxed structure and formation energy", "method": {"name": "r²SCAN", "program": "dft", "known_error": "On alloys and other crystals with few anions or none in our tests, it missed measured formation enthalpies by 0.05 eV per atom and volumes by 1.5% on average. Its competing phases and elements may have used any of our builds. Put on one zero, their energies agreed within 0.13 meV per atom in nine of ten, but about one magnetic run in fifty ended in another state."}, "notes": ["A learned potential took the relaxation's first steps, and DFT finished it. No distortion of lower symmetry was looked for, except any that an order of spins or orbitals brings, so the crystal may be unstable against one.", "The values with spin–orbit coupling rest on a further run, with no atom moved. All the others leave it out.", "The hull is built from a list of measured and predicted phases of these elements, in the same method. Most of those were relaxed by a learned potential and then loosely by DFT, which in a few left the potential's cell as it was.", "In our tests the cohesive energies of 22 transition metals missed by 0.4 eV per atom on average, and a compound carries its elements' errors in proportion.", "The states at the Fermi level are averaged over about 0.1 eV.", "A label such as C1 counts that element's sites, in the structure's order.", "The formation energy is relative to bcc Ta, bcc Mo, α-Ga and graphite.", "Our list of phases has no other structure of this formula, so none was compared."], "values": {"formation_energy_eV_per_atom": -0.354, "energy_above_hull_meV_per_atom": 83, "cohesive_energy_eV_per_atom": 6.36, "band_gap_eV": 0.0, "states_at_fermi_level_per_eV_per_atom": 0.43, "unenhanced_sommerfeld_coefficient_mJ_per_K2_per_mol_of_atoms": 1.02, "density_g_per_cm3": 10.86, "volume_Å3_per_atom": 13.71, "magnetic_order": "none", "formation_energy_with_spin_orbit_eV_per_atom": -0.354, "band_gap_with_spin_orbit_eV": 0.0, "states_at_fermi_level_with_spin_orbit_per_eV_per_atom": 0.43, "dimensions_of_bonding": 3, "is_polar": false, "nearest_neighbours_Å": {"Mo–C": 2.12, "Ta–C": 2.17, "Mo–Ga": 2.73}, "neighbours": {"Ta": "3 C at 2.17 Å, 3 Ga at 2.81 Å and 9 Ta (3 at 3.04 and 6 at 3.10 Å)", "Mo": "3 C at 2.12 Å, 3 Ga at 2.73 Å and 9 Mo (3 at 2.90 and 6 at 3.10 Å)", "Ga": "3 Mo at 2.73 Å, 3 Ta at 2.81 Å and 6 Ga at 3.10 Å [anticuboctahedron]", "C1": "6 Ta at 2.17 Å [CTa₆ octahedron]", "C2": "6 Mo at 2.12 Å [CMo₆ octahedron, angles 86 to 94°]"}, "lowest_mixture_of_other_formulas": [{"formula": "TaC", "space_group": "Fm-3m", "share_of_atoms": 0.5, "formation_energy_eV_per_atom": -0.688, "structure_is_from": "the Materials Project"}, {"formula": "MoGa2", "space_group": "Cmcm", "share_of_atoms": 0.3, "formation_energy_eV_per_atom": -0.184, "structure_is_from": "Alexandria"}, {"formula": "Mo3Ga", "space_group": "Pm-3n", "share_of_atoms": 0.2, "formation_energy_eV_per_atom": -0.187, "structure_is_from": "the Materials Project"}], "energy_above_that_mixture_meV_per_atom": 83}, "structure": {"cell": {"a": 3.097, "c": 13.2}, "sites": [["Ta", "2d", "1/3", "2/3", 0.0933], ["Mo", "2d", "1/3", "2/3", 0.4136], ["Ga", "2d", "1/3", "2/3", 0.7423], ["C", "1a", 0, 0, 0], ["C", "1b", 0, 0, 0.5]], "relaxed_in": "r²SCAN", "before_relaxation": {"source": "a calculated one from the Open Quantum Materials Database", "space_group": "P-3m1", "cell": {"a": 3.112, "c": 13.322}, "sites": [["Ta", "2d", "1/3", "2/3", 0.0927], ["Mo", "2d", "1/3", "2/3", 0.4138], ["Ga", "2d", "1/3", "2/3", 0.7424], ["C", "1a", 0, 0, 0], ["C", "1b", 0, 0, 0.5]]}}, "notes_on_the_results": {"notes": ["Through its 3 C, Ta shares edges with 3 Ta, and corners with 9 Ta (Ta–C–Ta 91 to 180°). Through its 3 C, Mo shares edges with 3 Mo, and corners with 9 Mo (Mo–C–Mo 94 to 180°). That count leaves out Ga.", "No lower state came from starting with parallel or opposed spins."]}, "run_times": {"relaxation_and_ground_state": ["The learned potential PET-MAD, first guess at the structure, which DFT may not use (8 atoms): 14 s on 4 vCPUs (Intel Xeon).", "r²SCAN single point, 8 runs: from 4 s (8 atoms, 288 k-points, light settings) to 10 s (16 atoms, 144 k-points, spin-polarised, light settings) on 4 vCPUs, summing to 58 s.", "r²SCAN single point, 2 runs (16 atoms, 144 k-points, spin-polarised, light settings): 8 to 20 s each on 16 vCPUs.", "r²SCAN relaxation, 2 runs (8 atoms): 5 s (432 k-points, 6 steps) and 9 s (972 k-points, 4 steps) on 16 vCPUs.", "r²SCAN single point with band energies (8 atoms, 441 k-points, bands at 192 k-points): 18 s on 4 vCPUs (AMD EPYC).", "r²SCAN single point with density of states (8 atoms, 225 k-points, 1,800-point k-mesh for the density of states): 11 s on 4 vCPUs (AMD EPYC).", "r²SCAN+SOC single point with density of states (8 atoms, 225 k-points, 1,800-point k-mesh for the density of states): 20 s on 16 vCPUs (AMD EPYC).", "Together these used 23 vCPU-minutes."]}}